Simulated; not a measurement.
{"material": "amorphous Zr₄₉Y₃₁Hf₂₀ oxynitride with 11% N", "family": "amorphous high-κ oxides", "design": {"base": "Zr", "second": "Y", "second_percent": 31, "third": "Hf", "third_percent": 20, "fourth": null, "fourth_percent": 0, "nitrogen": 11}, "nominal_atomic_percent": {"Hf": 7.28, "N": 7.0, "O": 56.62, "Y": 11.28, "Zr": 17.83}, "method": "One cell of this glass, which learned potentials quenched from the melt and DFT then relaxed. One cell's values scatter about the glass's. Springs kept the hot anions from pairing. So fast a quench leaves more disorder than a real glass has, and the composition may really crystallise or unmix. VASP then calculated the cells in r²SCAN+rVV10 at one k-point, without spin. A cell counts as relaxed if no force is over 0.15 eV/Å. A learned potential proposes how the ions follow a strain or a field, and directions in which it slides are pinned. That can leave one cell's modulus a fifth too high. The moduli are Voigt's averages, an upper bound. Neighbours are counted within 1.32 times the cation's usual distance to its three nearest anions, and their means are over the cations. The mean bond length averages each kind of bond's median. The formation energy is from the elements' crystals and molecules, whose runs had their own cutoff and k-meshes, with no correction. The electrons' responses are plain r²SCAN's. The spectrum is of independent electrons on a finer mesh, with the empty bands raised by HSE06's shift. Tauc's line is fitted where α is 30,000 to 200,000 per cm, and no gap is given where it ends well below the cells' lowest transitions. The index is at 633 nm, from ε∞ in a finite field, with that spectrum's dispersion.", "check_against_measurements": {"summary": "Against measurements on dense films and bulk glasses of oxides and oxynitrides, this method's mean error, and its root-mean-square error in a change, were: density 1% low and 5% (45 cases); Young's modulus 18% low and 21% (29 cases); index 1% high and 3% (34 cases); dielectric constant κ 3% low and 37% (76 cases); Tauc gap 13% low and 23% (31 cases, and 1 with no value). Over amorphous materials of all sorts, they were 1% high and 2% for 50 bond lengths, and 1% high and 13% for 53 coordination numbers. No formation energy or thermal conductivity was compared.", "properties": {"density": {"bar": "met", "least_change_taken_as_resolved": "12%"}, "Young's modulus": {"bar": "missed, with an error in a change of 21% (23% among films), against a bar of 11% and 64% for predicting no change", "least_change_taken_as_resolved": "26%"}, "refractive index": {"bar": "missed, with an error in a change of 4.1% among films, against a bar of 3.5% and 19% for predicting no change", "least_change_taken_as_resolved": "7%"}, "dielectric constant κ": {"bar": "missed, with an error in a change of 37% (45% among films), against a bar of 15% and 90% for predicting no change", "least_change_taken_as_resolved": "57%"}, "Tauc gap": {"bar": "missed, with an error in a change of 23%, against a bar of 9% and 39% for predicting no change", "least_change_taken_as_resolved": "26%"}, "mean bond length": {"bar": "missed, with an error in a change of 2.7% among films, against a bar of 2% and 22% for predicting no change", "least_change_taken_as_resolved": "4%"}, "mean coordination number": {"bar": "missed, with an error in a change of 13% (15% among films), against a bar of 10% and 69% for predicting no change", "least_change_taken_as_resolved": "17%"}}}, "known_limit": "In the comparison with measurements, five of nine films with much La or Zr had a calculated κ of 1.6 to 1.8 times the measured one, though two of LaLuO₃ had a third too little. So a rise in κ that comes from adding either may not be real.", "atoms_in_the_cell": {"Hf": 8, "N": 7, "O": 56, "Y": 11, "Zr": 17}, "density_g_per_cm3": 6.229, "youngs_modulus_gpa": 119.441, "mean_coordination": 6.167, "mean_bond_length_angstrom": 2.183, "formation_energy_ev_per_atom": -3.476, "static_dielectric_constant": 23.644, "refractive_index": 2.181, "tauc_gap_ev": 3.836, "bulk_modulus_gpa": 103.035, "shear_modulus_gpa": 45.7, "electronic_dielectric_constant": 4.559, "hse06_gap_between_levels_at_gamma_ev": 3.922, "failures": [], "structure_from_the_learned_potential": {"cubic_cell_side_angstrom": 10.986, "positions_angstrom": {"Hf": [[7.147, 7.98, 6.312], [2.524, 2.37, 0.952], [0.337, 8.385, 0.338], [2.088, 7.297, 8.743], [1.672, 10.788, 8.547], [5.447, 3.668, 9.65], [7.845, 1.602, 9.676], [1.364, 6.919, 2.875]], "N": [[5.874, 1.728, 9.036], [3.494, 3.319, 6.444], [4.17, 1.017, 1.439], [1.484, 1.062, 2.106], [10.573, 7.266, 1.803], [1.441, 0.975, 10.187], [9.827, 1.982, 2.409]], "O": [[0.821, 6.501, 10.049], [7.65, 8.473, 8.298], [0.875, 4.783, 5.39], [3.648, 0.204, 8.615], [4.122, 10.198, 4.318], [3.111, 6.792, 7.038], [6.06, 3.885, 7.401], [6.564, 5.419, 9.547], [3.817, 4.671, 8.953], [7.519, 1.859, 5.719], [0.821, 3.801, 8.222], [6.226, 3.59, 0.57], [4.93, 9.364, 1.797], [6.667, 3.73, 3.844], [9.493, 4.181, 6.689], [6.77, 0.704, 0.258], [0.607, 3.254, 0.415], [5.994, 6.551, 7.414], [7.233, 10.053, 5.738], [7.684, 5.875, 5.856], [9.878, 10.166, 4.559], [7.925, 0.371, 8.054], [4.321, 2.283, 4.093], [10.435, 10.189, 7.358], [4.849, 5.132, 4.994], [5.897, 6.061, 2.148], [9.315, 4.318, 3.726], [9.257, 0.454, 10.501], [5.926, 7.831, 4.654], [5.046, 0.94, 6.289], [6.841, 1.25, 3.104], [3.876, 7.466, 9.87], [3.826, 2.56, 10.361], [5.77, 9.85, 9.633], [9.601, 8.654, 10.26], [7.925, 9.406, 2.23], [5.283, 8.938, 7.176], [9.957, 1.721, 5.289], [8.513, 3.424, 9.196], [3.176, 7.154, 3.666], [10.785, 9.987, 1.508], [2.194, 8.203, 1.401], [9.195, 6.142, 8.693], [1.399, 1.332, 7.16], [1.218, 4.958, 2.71], [9.351, 4.8, 0.689], [8.387, 6.985, 3.666], [2.239, 9.607, 6.706], [0.227, 7.648, 4.391], [1.469, 10.3, 4.331], [3.581, 3.672, 2.05], [1.429, 9.015, 9.537], [0.501, 7.588, 7.376], [1.413, 2.251, 4.625], [6.548, 7.649, 10.98], [9.212, 8.02, 6.24]], "Y": [[2.64, 2.699, 8.502], [2.812, 4.052, 4.198], [9.864, 5.919, 5.243], [6.196, 10.13, 3.484], [2.97, 0.824, 5.545], [7.351, 5.601, 0.556], [7.705, 9.654, 0.083], [3.837, 8.303, 5.476], [2.931, 10.275, 2.435], [4.436, 7.47, 1.208], [10.552, 4.633, 9.762]], "Zr": [[4.842, 0.574, 10.478], [0.421, 9.138, 5.854], [5.595, 2.772, 5.6], [6.526, 5.888, 4.013], [0.298, 3.18, 6.337], [5.372, 2.467, 2.216], [9.686, 8.068, 8.338], [5.738, 7.733, 9.099], [10.493, 3.987, 2.068], [4.294, 5.145, 7.025], [8.846, 0.2, 6.228], [8.363, 2.49, 3.913], [0.209, 0.855, 3.693], [9.508, 8.507, 3.037], [10.898, 0.916, 0.593], [7.82, 4.91, 7.741], [5.89, 10.833, 7.676]]}}, "structure_relaxed_by_dft": {"cubic_cell_side_angstrom": 10.969, "positions_angstrom": {"Hf": [[7.139, 7.97, 6.3], [2.532, 2.383, 0.959], [0.321, 8.372, 0.336], [2.081, 7.265, 8.725], [1.644, 10.766, 8.528], [5.434, 3.662, 9.625], [7.826, 1.6, 9.681], [1.37, 6.908, 2.855]], "N": [[5.865, 1.719, 9.011], [3.487, 3.301, 6.426], [4.156, 1.025, 1.437], [1.485, 1.042, 2.101], [10.556, 7.217, 1.803], [1.443, 0.973, 10.174], [9.822, 2.007, 2.422]], "O": [[0.812, 6.471, 10.028], [7.635, 8.458, 8.273], [0.886, 4.796, 5.372], [3.63, 0.196, 8.6], [4.114, 10.175, 4.313], [3.086, 6.77, 7.004], [6.041, 3.872, 7.391], [6.528, 5.428, 9.526], [3.795, 4.67, 8.927], [7.517, 1.857, 5.741], [0.824, 3.784, 8.213], [6.225, 3.574, 0.554], [4.92, 9.358, 1.775], [6.655, 3.729, 3.843], [9.479, 4.163, 6.678], [6.741, 0.7, 0.272], [0.598, 3.227, 0.431], [5.978, 6.537, 7.39], [7.213, 10.052, 5.764], [7.682, 5.878, 5.846], [9.852, 10.158, 4.562], [7.933, 0.361, 8.073], [4.319, 2.259, 4.081], [10.444, 10.175, 7.376], [4.833, 5.146, 4.979], [5.905, 6.041, 2.136], [9.293, 4.354, 3.719], [9.241, 0.449, 10.51], [5.927, 7.84, 4.636], [5.038, 0.922, 6.277], [6.848, 1.249, 3.135], [3.852, 7.463, 9.852], [3.822, 2.559, 10.345], [5.76, 9.82, 9.617], [9.558, 8.628, 10.258], [7.902, 9.386, 2.24], [5.263, 8.911, 7.161], [9.952, 1.726, 5.299], [8.467, 3.426, 9.183], [3.213, 7.175, 3.589], [10.73, 9.953, 1.517], [2.176, 8.202, 1.378], [9.176, 6.138, 8.662], [1.383, 1.328, 7.143], [1.253, 4.942, 2.688], [9.326, 4.777, 0.659], [8.376, 6.997, 3.672], [2.242, 9.584, 6.698], [0.258, 7.64, 4.378], [1.466, 10.283, 4.328], [3.606, 3.678, 2.047], [1.379, 8.983, 9.5], [0.493, 7.556, 7.342], [1.424, 2.261, 4.612], [6.533, 7.641, 0.004], [9.213, 8.032, 6.22]], "Y": [[2.647, 2.683, 8.48], [2.822, 4.048, 4.187], [9.869, 5.931, 5.262], [6.184, 10.105, 3.49], [2.97, 0.815, 5.537], [7.349, 5.6, 0.54], [7.68, 9.637, 0.1], [3.836, 8.279, 5.46], [2.924, 10.242, 2.433], [4.423, 7.442, 1.23], [10.52, 4.619, 9.733]], "Zr": [[4.818, 0.553, 10.46], [0.418, 9.123, 5.843], [5.58, 2.751, 5.598], [6.539, 5.878, 3.998], [0.316, 3.178, 6.323], [5.387, 2.456, 2.217], [9.678, 8.074, 8.329], [5.723, 7.714, 9.09], [10.471, 4.027, 2.069], [4.287, 5.145, 7.003], [8.837, 0.208, 6.24], [8.362, 2.502, 3.928], [0.215, 0.863, 3.69], [9.506, 8.516, 3.032], [10.882, 0.939, 0.596], [7.804, 4.903, 7.721], [5.894, 10.803, 7.664]]}}, "run_times": ["melt and quench on the learned potential PET-MAD-S 1.6 (with VASP's single points, to correct its pressure), 6 runs (99 atoms): 6,630 to 11,211 s each on 4 vCPUs (AMD EPYC).", "r²SCAN+rVV10 relaxation in VASP, 6 runs (99 atoms): 429 to 625 s each on 16 vCPUs (AMD EPYC, Intel Xeon).", "r²SCAN response to a field in VASP, 4 runs (99 atoms): 1,592 to 2,504 s each on 16 vCPUs (AMD EPYC, Intel Xeon).", "r²SCAN+rVV10 force constants in VASP, 4 runs (99 atoms): 523 to 747 s each on 16 vCPUs (AMD EPYC).", "r²SCAN+rVV10 elastic constants in VASP, 6 runs (99 atoms): 1,106 to 1,250 s each on 16 vCPUs (AMD EPYC).", "HSE06 levels in VASP, 4 runs (99 atoms): 286 to 397 s each on 16 vCPUs (AMD EPYC).", "r²SCAN optical spectrum in VASP, 4 runs (99 atoms): 578 to 1,502 s each on 16 vCPUs (AMD EPYC, Intel Xeon)."]}